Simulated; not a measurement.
{"formula": "Li5InCl8", "space_group": "F-43m", "property": "band gap", "method": {"name": "HSE06, without phonons or spin–orbit coupling, but for the values that name the coupling", "program": "dft", "known_error": "In our tests on 31 oxides and halides of Zn, Cd, Ga, In, Ge, Sn or Sb, HSE06's gap was nearly always narrower than the measured one, by 0.55 eV on average."}, "values": {"band_gap_eV": 3.88, "gap_type": "direct", "valence_top_at": "Γ", "conduction_bottom_at": "Γ", "least_direct_gap_eV": 3.88, "band_gap_with_spin_orbit_eV": 3.84}, "structure": {"cell": {"a": 10.545}, "sites": [["Li", "4a", 0, 0, 0], ["Li", "16e", 0.6417, 0.6417, 0.6417], ["In", "4c", 0.25, 0.25, 0.25], ["Cl", "16e", 0.3811, 0.3811, 0.3811], ["Cl", "16e", 0.8701, 0.8701, 0.8701]], "relaxed_in": "r²SCAN", "starting_structure": "a calculated one from the Alexandria database"}, "ground_state": {"method": "r²SCAN", "program": "dft", "energy_above_hull_meV_per_atom": 47, "band_gap_eV": 3.04, "magnetic_order": "none"}, "notes_on_the_results": {"notes": ["The gap with spin–orbit coupling is HSE06's, less the 0.04 eV that the coupling takes from the gap in r²SCAN on this structure."]}, "run_times": {"this_property": ["HSE06 single point with band energies (14 atoms, 16 k-points, bands at 2 k-points): 25 s on 16 vCPUs (Intel Xeon).", "r²SCAN+SOC single point with band energies (14 atoms, 3×3×3 k-mesh, with a search for the band edges over many further k-points): 15 s on 16 vCPUs (Intel Xeon).", "Together these used 11 vCPU-minutes.", "Of these, the runs added for a study of the band edges with spin–orbit coupling (methods run: r²SCAN+SOC) used 4.0 vCPU-minutes.", "A calculation may also rest on runs that weren't added for it."]}}